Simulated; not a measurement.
{"formula": "CaCr2Al10", "space_group": "P4/nmm", "property": "surface energy and work function", "of": {"face": "(1 0 0)", "terminations": ["Ca2Cr2Al2, with 4 Al at 1.45 Å beneath it as cut", "4 Al, with 4 Al at 0.80 Å and CrAl at 1.67 Å beneath it as cut"]}, "method": {"name": "r²SCAN on a slab", "program": "dft", "known_error": "In our r²SCAN tests on four faces of Fe and Ni, work functions were 0.25 to 1.0 eV too low, and Fe's mean surface energy matched measurement; other magnets' are untested."}, "notes": ["The slab was started in the crystal's magnetic order, and no other was tried at the face.", "The surface stress is rough: in our test on one face of a metal, it went from 0.8 to 1.9 N/m with the mesh and the thickness.", "The moments are sizes, for each element's outermost atoms, however deep those lie. Each is within a sphere whose radius is about 0.4 of its atom's shortest bond, so a change in that bond at the face changes the value by that alone.", "The cut breaks 20.9 Ca–Al (3.18 to 3.58 Å), 17.9 Al–Al (2.64 to 2.94 Å), 12.0 Cr–Al (2.56 to 2.78 Å) and 3.0 Ca–Cr (3.37 to 3.61 Å) bonds per nm², for the two new faces together.", "The slab's two sides differ, so its energy and stress are their means, and any pair of numbers is in the order of the terminations.", "The slab is bare and stoichiometric. A learned potential (PET-OMat) chose its cut and starting positions, from which r²SCAN relaxed it, with its middle held. A reconstruction may have been missed, and no other thickness was tried.", "The remaining notes are on the crystal's structure and ground state.", "r²SCAN puts the magnetic metals Cr, Fe and Co too low in energy beside many of their compounds, so one that has been made can seem unstable, most of all where that element is among its competing phases.", "r²SCAN can give a metal moments that are too large, or that the real one lacks, and can choose the wrong order."], "values": {"mean_surface_energy_J_per_m2": 1.24, "work_function_eV": [3.6, 4.15], "mean_tensile_surface_stress_averaged_over_directions_N_per_m": 0.5, "outer_atoms_move_out_from_slab_middle_A": [{"Ca": -0.06, "Cr": 0.01, "Al": 0.14}, {"Al": -0.12}], "moment_within_spheres_of_topmost_atoms_μB": [{"Cr": 3.49}, {"Cr": 2.54}], "their_moment_within_spheres_in_the_crystal_μB": [{"Cr": 2.4}, {"Cr": 2.4}]}, "structure": {"origin_choice": 2, "cell": {"a": 12.91, "c": 5.185}, "sites": [["Ca", "2a", 0.75, 0.25, 0], ["Ca", "2c", 0.25, 0.25, 0.4873], ["Cr", "8i", 0.25, 0.5091, 0.7501], ["Al", "8g", 0.0753, 0.9247, 0], ["Al", "8h", 0.136, 0.864, 0.5], ["Al", "8i", 0.25, 0.0085, 0.2523], ["Al", "8j", 0.0758, 0.0758, 0.5183], ["Al", "8j", 0.1397, 0.1397, 0.9748]], "relaxed_in": "r²SCAN", "starting_structure": "a calculated one from the Materials Project", "slab": {"atoms": 52, "thickness_A": 12.9, "surface_cell": {"a": 5.19, "b": 12.91, "gamma": 90.0}}}, "ground_state": {"method": "r²SCAN", "program": "dft", "energy_above_hull_meV_per_atom": 16, "magnetic_order": "antiferromagnetic"}, "notes_on_the_results": {"notes": ["Another cut of this face gives 1.29 J/m², as the mean of its two sides.", "The remaining notes are on the crystal's structure and ground state.", "Against the structure on which the magnetic orders were first compared, the lowest one's relaxation shifts atoms by up to 0.06 Å."]}, "run_times": {"this_property": ["The learned potential PET-OMat, first guess at the structure, which DFT may not use (52 atoms): 9 s on 4 vCPUs (AMD EPYC).", "The learned potential PET-OMat, screening and relaxations of candidate slabs, 5 runs: from 9 s (at most 96 atoms) to 5.7 min (at most 200 atoms, 8 faces) on 16 vCPUs (AMD EPYC), summing to 10 min.", "r²SCAN relaxation in a fixed cell, 6 runs (spin-polarised, cell with vacuum): from 78 s (52 atoms, 21 k-points, 4 steps) to 8.0 min (104 atoms, 14 k-points, 7 steps) on 16 vCPUs (AMD EPYC), summing to 25 min.", "r²SCAN single point, 9 runs (spin-polarised): from 1.8 min (52 atoms, 55 k-points, cell with vacuum) to 7.0 min (104 atoms, 22 k-points, cell with vacuum) on 16 vCPUs (AMD EPYC), summing to 34 min.", "Together these used 19 vCPU-hours.", "These runs were for 6 cuts of its faces together."]}}